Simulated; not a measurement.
{"formula": "MgTiO3", "space_group": "R3c", "property": "orbital make-up of the electronic states", "method": {"name": "r²SCAN, with Löwdin's projections of the states", "program": "our DFT code", "known_error": "In our tests on 61 crystals, our DFT code and VASP agreed within 0.05 eV on a centre and 1 point on a share nine times in ten, but another choice of orbitals often changes a share by 10 to 60% of itself, and typically moves a centre by 0.1 eV, or by 0.3 for an early metal's d and 0.7 for a metal's p."}, "notes": ["Our DFT code projects the states on free atoms' orbitals, made orthogonal by Löwdin's method, and our own script averages over energy, so counts and shares are approximate.", "A shell's centre is the mean energy of the middle 80% of its filled states, over all its element's atoms, and its marks are the means around their 10% and 90% points. Its count includes its share of the bonds, so a formally empty shell has one too.", "What a shell has below the lowest energy that is counted, as in the 2s bands of N, O and F, is left out, so its count can be short.", "Energies are from the valence-band top, and states are counted down to −12 eV. A shell may have gaps between its marks, so its centre is a mean and needn't be a level. Weight in a distant band can pull a mark far out, and the centre too.", "The shares of the highest filled and the lowest empty state are means over any states that are degenerate with them. Those within 0.3 eV can differ, since a flatter band nearby can outweigh that state.", "The rest of the states lies in shells that aren't named, such as most elements' outer s, or in no orbital, as between the atoms. Most metals' empty p shells aren't projected on, so their neighbours' counts and shares take in part of that weight.", "The remaining notes are on the crystal's structure and ground state.", "In a wide-gap oxide of Ti, V, Nb, Ta, Mo or W, the gap in r²SCAN is typically 0 to 15% below the measured edge of absorption, by our tests."], "caution": "The crystal's structure or ground state is in some doubt; see the notes after the results.", "values": {"filled_shells": {"Ti 3d": {"electrons_per_atom": 2.0, "centre_eV": -2.7, "lower_mark_eV": -4.1, "upper_mark_eV": -0.9}, "O 2p": {"electrons_per_atom": 5.1, "centre_eV": -1.86, "lower_mark_eV": -3.8, "upper_mark_eV": -0.3}}, "shares_within_0.3_eV_of_the_valence_band_top_percent": {"O 2p": 95, "Ti 3d": 3, "the rest": 2}, "shares_within_0.3_eV_of_the_conduction_band_bottom_percent": {"Ti 3d": 87, "O 2p": 10, "the rest": 3}, "shares_of_the_highest_filled_state_percent": {"O 2p": 97, "Ti 3d": 2, "the rest": 1}, "shares_of_the_lowest_empty_state_percent": {"Ti 3d": 89, "O 2p": 8, "the rest": 4}}, "structure": {"cell": {"a": 5.069, "c": 13.743}, "sites": [["Mg", "6a", 0, 0, 0], ["Ti", "6a", 0, 0, 0.2141], ["O", "18b", 0.0425, 0.3465, 0.2734]], "relaxed_in": "r²SCAN", "starting_structure": "a calculated one from the Materials Cloud three-dimensional crystals database, as copied in the data set Massive Atomic Diversity"}, "ground_state": {"method": "r²SCAN", "program": "our DFT code", "energy_above_hull_meV_per_atom": 21, "magnetic_order": "none"}, "notes_on_the_results": {"notes": ["The remaining notes are on the crystal's structure and ground state.", "The crystal lies 21 meV per atom above another structure of this formula, a measured one (COD 9003758) in space group R-3."]}, "run_times": {"this_property": ["Our DFT code, r²SCAN single point with density of states (10 atoms, 6×6×6 k-mesh, 13×13×13 k-mesh for the density of states): 21 s on 16 vCPUs (AMD EPYC)."]}}